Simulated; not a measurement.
{"formula": "Pr2HfS5", "space_group": "Pnma", "property": "band gap", "method": {"name": "HSE06, without phonons or spin–orbit coupling, but for the values that name the coupling", "program": "our DFT code", "known_error": "In our tests on six semiconductors with 4f electrons in the core, HSE06's gap was narrower than the measured one, mostly an edge of absorption, by 0.35 eV on average and by up to 0.6."}, "notes": ["Real 4f levels can lie within the gap, and absorb light below it.", "The remaining notes are on the crystal's structure and ground state.", "Pr is calculated as trivalent, with its 4f electrons held in the core, so their moment and levels are left out. Its PAW file is pslibrary's, regenerated with an added f projector that was set by agreement with VASP.", "The ground state's values with spin–orbit coupling are our DFT code's without it, plus the changes that VASP finds in r²SCAN, since our DFT code can't add it with our PAW files that hold 4f electrons in the core."], "structure": {"cell": {"a": 11.625, "b": 8.07, "c": 7.413}, "sites": [["Pr", "8d", 0.1745, 0.0004, 0.0426], ["Hf", "4c", 0.4925, 0.25, 0.0719], ["S", "4c", 0.205, 0.25, 0.3293], ["S", "4c", 0.3148, 0.25, 0.8502], ["S", "4c", 0.4947, 0.25, 0.4401], ["S", "8d", 0.0807, 0.0342, 0.6681]], "relaxed_in": "r²SCAN", "starting_structure": "a calculated one from the Materials Project"}, "values": {"band_gap_eV": 1.79, "gap_type": "direct", "valence_top_at": "Γ", "conduction_bottom_at": "Γ", "least_direct_gap_eV": 1.79, "band_gap_with_spin_orbit_eV": 1.76, "least_direct_gap_with_spin_orbit_eV": 1.76}, "ground_state": {"method": "r²SCAN", "program": "our DFT code", "energy_above_hull_meV_per_atom": 0, "band_gap_eV": 1.34, "band_gap_with_spin_orbit_eV": 1.31, "magnetic_order_without_4f_moments": "none"}, "notes_on_the_results": {"notes": ["The gap with spin–orbit coupling is HSE06's, less the 0.03 eV that the coupling takes from the gap in VASP's r²SCAN on this structure. That is only an estimate. The least direct gap with it is estimated in the same way. The coupling can't be added in our DFT code, since our PAW files with 4f electrons in the core are only scalar-relativistic."]}, "run_times": {"this_property": ["Our DFT code, HSE06 single point with band energies (32 atoms, 24 k-points, bands at 1 k-point): 7.0 min on 32 vCPUs (AMD EPYC)."]}}